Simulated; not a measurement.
{"formula": "Na2AuBi", "space_group": "Cmcm", "property": "Seebeck coefficient against doping and temperature", "of": {"carriers": "electrons"}, "method": {"name": "Boltzmann equation at a constant relaxation time, on r²SCAN's bands with spin–orbit coupling and without rVV10", "program": "The DFT code and BoltzTraP2 26.3.1", "known_error": "In our tests on 18 doped crystals with gaps under 1 eV in r²SCAN, it missed 76 measured coefficients by 24 μV/K in the median, and nine in ten by under 100."}, "notes": ["BoltzTraP2 interpolated the bands from 647 k-points that symmetry leaves distinct, and misses further points near the edges by about 1 meV.", "Each mass is that of one parabolic band with as many electrons and the same conductivity or Seebeck coefficient. Those are of the electrons alone, and count the undoped crystal's own among them.", "The values without an axis are for grains of all orientations side by side.", "While one sign of carrier conducts, the coefficient depends on how the relaxation time changes with energy, and not on its length. The second set of values has scattering in proportion to the density of states, which in doped crystals missed measurements by more, nearly always falling short, and sometimes had the wrong sign.", "Doping only moves the Fermi level in the static crystal's bands, which is crude at 10²¹ per cm³. Phonon drag and polarons are left out, and whether the crystal can be so doped or so heated isn't calculated.", "The remaining notes are on the crystal's structure and ground state.", "The ground state's two gaps alone don't show whether spin–orbit coupling has inverted the bands.", "Without spin–orbit coupling, the gap in r²SCAN+rVV10 of a compound of Pb, Bi or Po can be far wider than the real one, as it is in PbTe and Bi₂Te₃.", "With spin–orbit coupling a gap in r²SCAN+rVV10 is usually too narrow, unless the bands are inverted, so it needn't be nearer the real one than the gap without."], "caution": "Some of these results are doubtful; see the notes after them.", "structure": {"cell": {"a": 9.35, "b": 7.644, "c": 5.822}, "sites": [["Na", "8g", 0.1798, 0.3265, 0.25], ["Au", "4a", 0, 0, 0], ["Bi", "4c", 0, 0.6913, 0.25]], "relaxed_in": "r²SCAN+rVV10", "starting_structure": "a calculated one from the Materials Project"}, "values": {"net_doping_per_cm3": [1e+18, 1e+19, 1e+20, 1e+21], "seebeck_coefficient_microvolt_per_K": {"300 K": [-418, -241, -82, -32], "600 K": [-12, -226, -152, -60], "900 K": [-7, -69, -190, -85]}, "seebeck_coefficient_with_scattering_by_density_of_states_microvolt_per_K": {"300 K": [-375, -194, -45, -10], "600 K": [-122, -216, -92, -19], "900 K": [-90, -120, -123, -30]}, "seebeck_coefficient_by_axis_microvolt_per_K": {"a": {"300 K": [-423, -235, -73, -6], "600 K": [-182, -266, -134, -32], "900 K": [-150, -181, -174, -64]}, "b": {"300 K": [-456, -267, -104, -30], "600 K": [-141, -301, -188, -67], "900 K": [-15, -94, -231, -106]}, "c": {"300 K": [-414, -239, -81, -35], "600 K": [22, -211, -150, -62], "900 K": [11, -51, -186, -83]}}, "conductivity_over_relaxation_time_1e18_per_ohm_m_s": {"300 K": [0.12, 1.2, 11, 79], "600 K": [0.89, 1.4, 10, 77], "900 K": [3.6, 3.7, 10, 75]}, "conductivity_over_relaxation_time_by_axis_1e18_per_ohm_m_s": {"a": {"300 K": [0.055, 0.55, 4.8, 20], "600 K": [0.29, 0.57, 4.3, 19], "900 K": [1.0, 1.2, 3.8, 19]}, "b": {"300 K": [0.024, 0.25, 3.2, 40], "600 K": [0.19, 0.37, 3.4, 39], "900 K": [1.1, 1.2, 3.8, 39]}, "c": {"300 K": [0.27, 2.7, 25, 180], "600 K": [2.2, 3.2, 24, 170], "900 K": [8.6, 8.8, 23, 170]}}, "undoped_seebeck_coefficient_microvolt_per_K": {"300 K": 103, "600 K": 32, "900 K": 0}, "undoped_seebeck_coefficient_with_scattering_by_density_of_states_microvolt_per_K": {"300 K": -76, "600 K": -94, "900 K": -86}, "undoped_seebeck_coefficient_by_axis_microvolt_per_K": {"a": {"300 K": -160, "600 K": -153, "900 K": -146}, "b": {"300 K": -217, "600 K": -96, "900 K": -5}, "c": {"300 K": 153, "600 K": 65, "900 K": 18}}, "undoped_conductivity_over_relaxation_time_1e18_per_ohm_m_s": {"300 K": 0.026, "600 K": 0.88, "900 K": 3.6}, "undoped_conductivity_over_relaxation_time_by_axis_1e18_per_ohm_m_s": {"a": {"300 K": 0.0085, "600 K": 0.27, "900 K": 1.0}, "b": {"300 K": 0.0035, "600 K": 0.18, "900 K": 1.1}, "c": {"300 K": 0.066, "600 K": 2.2, "900 K": 8.6}}, "undoped_carriers_of_each_sign_per_cm3": {"300 K": 9.8e+16, "600 K": 3.9e+18, "900 K": 1.9e+19}, "fermi_level_above_the_conduction_band_bottom_eV": {"300 K": [-0.06, 0.0, 0.12, 0.42], "600 K": [-0.11, -0.05, 0.1, 0.41], "900 K": [-0.1, -0.08, 0.06, 0.39]}, "conductivity_mass_in_electron_masses": {"300 K": [0.25, 0.24, 0.25, 0.36], "600 K": [0.26, 0.26, 0.27, 0.36], "900 K": [0.28, 0.28, 0.29, 0.38]}, "seebeck_mass_in_electron_masses": {"300 K": [0.63, 0.63, 0.61, 1.1], "600 K": [0.64, 0.65, 0.68, 1.0], "900 K": [0.71, 0.71, 0.75, 1.0]}, "highest_power_factor_over_relaxation_time_1e10_W_per_m_K2_s": {"300 K": 8.5, "600 K": 29, "900 K": 56}, "doping_at_that_power_factor_per_cm3": {"300 K": 4e+19, "600 K": 7e+20, "900 K": 7e+20}, "seebeck_coefficient_at_that_power_factor_microvolt_per_K": {"300 K": -143, "600 K": -72, "900 K": -103}, "with_a_coefficient_of_at_least_100_microvolt_per_K": {"highest_power_factor_over_relaxation_time_1e10_W_per_m_K2_s": {"600 K": 27}, "doping_at_that_power_factor_per_cm3": {"600 K": 3e+20}, "seebeck_coefficient_at_that_power_factor_microvolt_per_K": {"600 K": -100}}, "gap_of_these_bands_eV": 0.26}, "ground_state": {"method": "r²SCAN+rVV10", "program": "dft", "energy_above_hull_meV_per_atom": 0, "magnetic_order": "none"}, "notes_on_the_results": {"notes": ["The undoped crystal's own electrons and holes change the coefficient by 10 μV/K or more up to 10¹⁸ per cm³ at 300 K, up to 10¹⁹ at 600 K and up to 10²⁰ at 900 K, and the second set's often at heavier doping and lower temperature too. Those values hang on the gap, and on giving electrons and holes the same relaxation time. r²SCAN usually makes a gap too narrow. HSE06 gives these bands a gap of 0.39 eV.", "The bands have a gap of 0.26 eV, against a gap of 0.51 eV without spin–orbit coupling.", "Within 0.3 eV of their bottom, the conduction bands have minima at Γ (one valley), at the zone-boundary point k = (1, 0, 0) (one valley, 0.02 eV higher) and at a point near k = (0.13, 0, 0) (2 valleys, 0.23 eV higher). Here k is in the reciprocal axes of the conventional cell. Valleys with a barrier of under 15 meV between them count as one.", "The undoped values hang on the gap, and the coefficient above all on the assumption that electrons and holes have the same relaxation time. At 300 and 600 K the two sets disagree even in its sign, so the bands alone don't settle it. At 300 K they hold only for a perfect crystal, since a real one's defects can outnumber so few carriers.", "The highest power factor is sought among the dopings of 10¹⁷ to 10²¹ per cm³ that give the coefficient the carriers' own sign, and leave the Fermi level within 0.5 eV of the gap. At 600 K its coefficient is under 100 μV/K in size, so the carriers' own conduction of heat would leave a poor thermoelectric.", "The remaining notes are on the crystal's structure and ground state.", "Learned potentials relaxed some other structures of this formula and put them higher, and DFT didn't calculate them, so one may still be lower."]}, "run_times": {"this_property": ["r²SCAN single point, 2 runs (8 atoms): 6 s (48 k-points) and 14 s (180 k-points) on 4 vCPUs (AMD EPYC).", "r²SCAN single point with band energies, 5 runs (8 atoms, 120 k-points): from 10 s (bands at 10 k-points) to 22 s (bands at 119 k-points) on 4 vCPUs (AMD EPYC), summing to 75 s.", "r²SCAN+SOC single point with band energies, 4 runs (8 atoms, 105 k-points): from 10 s (bands at 39 k-points) to 40 s (bands at 256 k-points) on 16 vCPUs (AMD EPYC), summing to 1.7 min.", "BoltzTraP2, band interpolation and Boltzmann transport (8 atoms, 7 bands, 647 irreducible k-points): 19 s on 4 vCPUs (AMD EPYC).", "BoltzTraP2, band interpolation and search for valleys (8 atoms, 7 bands, 647 irreducible k-points): 14 s on 4 vCPUs (AMD EPYC).", "Together these used 36 vCPU-minutes."]}}